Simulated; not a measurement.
{"formula": "Ba4Rh3NbO12", "space_group": "R-3m", "property": "dilute substitutional solute", "of": {"solute": "Ca"}, "method": {"name": "r²SCAN supercell, relaxed in a fixed cell and corrected for its strain", "program": "dft", "known_error": "In pure non-magnetic metals, plain r²SCAN missed 22 measured heats of solution by 0.13 eV on average and up to 0.5, 32 changes of volume by 0.6 Å³ and up to 3.8, with transition metals' the worst, and 18 bindings with a vacancy by 0.07 eV and up to 0.2, and all three heats at saturation were 0.3 to 0.7 eV too high; no compound was checked."}, "notes": ["An element's sites are numbered in the order in which the structure lists them."], "structure": {"cell": {"a": 5.776, "c": 28.353}, "sites": [["Ba", "6c", 0, 0, 0.2137], ["Ba", "6c", 0, 0, 0.3709], ["Rh", "3a", 0, 0, 0], ["Rh", "6c", 0, 0, 0.087], ["Nb", "3b", 0, 0, 0.5], ["O", "18h", 0.1584, 0.8416, 0.9565], ["O", "18h", 0.1636, 0.8364, 0.5398]], "relaxed_in": "r²SCAN", "starting_structure": "a guess, made by putting other elements into another crystal's structure, and relaxing or resizing it with learned potentials"}, "values": {"replaces": "Nb", "heat_of_solution_from_its_element_eV": -4.99, "chemical_potential_of_the_replaced_atom_for_that_heat_from_its_element_eV": -9.63, "heat_of_solution_at_saturation_eV": 0.49, "change_of_volume_Å3_per_solute_atom": 12.3}, "ground_state": {"method": "r²SCAN", "program": "dft", "energy_above_hull_meV_per_atom": 0, "magnetic_order": "none"}, "notes_on_the_results": {"notes": ["One atom of Ca took the place of one of Nb or Rh or Ba or O in a supercell of 60 atoms that repeats every 10.0 Å, and the atoms were relaxed in the fixed cell. Each of seven unlike sites was calculated.", "Its heat of solution on Nb is −4.99 eV, counted from fcc Ca (space group Fm-3m), so dissolving it gives off heat. That is for the growth of the host that favours the solute most, with a chemical potential, counted from the element at 0 K, of −9.63 eV for Nb, in equilibrium with O₂ gas at 1000 K and 1 bar and solid Ba₄Rh₃O₁₀ (structure by analogy). The heat would be −4.74 eV on Rh2, −4.51 eV on Ba1, −4.37 eV on Ba2, −3.24 eV on Rh1, 0.27 eV on O1 and 1.36 eV on O2, in the growth that favours each. So those differences needn't be site preferences. The Ca prefers the site of Nb to that of Rh2 by 0.32 eV where the host is grown poorest in Nb, the site of Nb to that of Rh2 by 0.15 eV where it is poorest in Rh, the site of Ba1 to that of Nb by 0.41 eV where it is poorest in Ba, and the site of Ba1 to that of Nb by 0.10 eV where it is poorest in O. At saturation the heat on Nb is 0.49 eV, with chemical potentials, counted from the elements at 0 K, of −5.34 eV for Ca and −9.49 eV for Nb, in equilibrium with O₂ gas at 1000 K and 1 bar, solid CaO from the Materials Project, solid Ba₃CaRhO₆ (structure by analogy) and solid Ba₉Rh₈O₂₄ from the Materials Project. That heat depends on how stable solid Ba₃CaRhO₆ really is, for which only a predicted structure was used. The higher the heat at saturation, the less dissolves.", "With the Ca on Nb, relaxing moves the nearest atoms: 6 O by 0.20 Å outwards. The Ca stays on the site, and as nearest neighbours has 6 O at 2.19 Å. By the cell's stress and the host's bulk modulus, each atom of Ca would swell the crystal by 12.3 Å³, or 90% of a mean atom's volume. For the fixed cell's strain, 0.06 eV has been taken off its energy there. For a large misfit, larger cells changed the heats by up to 0.2 eV in our three tests, and may change them by more. The Ca itself has next to no moment. The cell has next to no net moment. The host's largest moments, up to 0.34 μB, are on 6 Rh at 4.0 Å from the solute's site. The heat is that of this magnetic state, though a real metal may screen such moments, and the functional may overstate them.", "On Rh2 the Ca would change the volume by +14.9 Å³, and has 6 O at 2.14 to 2.29 Å. On Ba1 it would change the volume by −4.6 Å³, and has 12 O at 2.39 to 3.41 Å and 3 Rh at 3.36 Å. On Ba2 it would change the volume by −3.1 Å³, and has 12 O at 2.57 to 3.29 Å and 1 Nb at 3.25 Å. On Rh1 it would change the volume by +10.9 Å³, and has 6 O at 2.20 Å and 2 Rh at 2.58 Å. On O1 it would change the volume by +18.0 Å³, ends 0.92 Å off the site, and has 2 O at 2.16 to 2.18 Å.", "With the Ca on O2, a check fails. It changes the moments of atoms over 5.0 Å away by up to 0.4 μB, so the supercell has left the crystal's magnetic state. That bears only on a much dearer site's figure.", "No site between the atoms was calculated. Each cell was relaxed again after the Ca had been pushed 0.3 Å off its place, so that no symmetry could hold it. That lowered the cell's energy by 0.04 eV for the lone Ca on Nb and 0.23 eV for the lone Ca on O2, and the results above are for those forms. A lower form may still have been missed. Zero-point motion and the entropy of vibrations are left out.", "The remaining notes are on the crystal's structure and ground state.", "The ground state's Fermi level lies about 0.3 eV below a gap of about 1.6 eV, with 2 holes between them for every 20 atoms."]}, "run_times": {"this_property": ["Choice of a supercell: 5 s on 16 vCPUs (Intel Xeon).", "r²SCAN single point, 21 runs: from 28 s (20 atoms, 576 k-points) to 19 min (60 atoms, 192 k-points, spin-polarised) on 16 vCPUs (Intel Xeon), summing to 1.8 h.", "r²SCAN relaxation in a fixed cell, 29 runs (60 atoms, 3×3×3 k-mesh): from 35 s (7 steps) to 12 min (spin-polarised, 9 steps) on 16 vCPUs (Intel Xeon), summing to 86 min.", "Together these used 51 vCPU-hours.", "Its runs, timed or not, include those on the perfect crystal, but not any shared ones behind its elements' energies and its competing phases."]}}